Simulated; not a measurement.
{"material": "Si₀.₈₇₅Sn₀.₁₂₅/Si₀.₅₆₂₅Ge₀.₄₃₇₅ on Ge(001)", "family": "junctions of silicon, germanium and tin", "design": {"substrate": "Ge", "face": "001", "first": "Si0.875Sn0.125", "second": "Si0.5625Ge0.4375"}, "junction": "Si₀.₈₇₅Sn₀.₁₂₅/Si₀.₅₆₂₅Ge₀.₄₃₇₅ on Ge(001)", "substrate": "Ge", "face": "001", "method": "VASP 6.6.1, with our DFT code for larger cells. Each layer is strained to the substrate's lattice and relaxed in r²SCAN+rVV10. Its band edges are HSE06's, plus the shift that spin–orbit coupling gives the valence edge in r²SCAN. A superlattice of the two, relaxed in r²SCAN, lines them up. An alloy's conduction edge is the centre of its lowest unfolded valley. An alloy's valence edge comes from the centre of its cell's three top levels, split again by the standard three-band formula, with its parents' calculated splitting under this strain and the cell's own strength of spin–orbit coupling. For both layers, our DFT code then relaxed the small cell and several random ones of 256 atoms in r²SCAN+rVV10, under the same strain, and calculated their levels in HSE06. The random cells' mean edges take the place of the small cell's. They are lined up with that cell by the mean potential at their atoms. The two programs' energies are matched at the small cell's highest filled and lowest empty levels, and our DFT code's unfolded weights are scaled to match VASP's in the small cell. The superlattice, the spin–orbit shift and the structures that are shown are the small cell's. In each random cell, the top levels that the strain leaves within 0.1 eV of the highest are averaged and split again, and a valley's centre leaves out levels over 1 eV above its median.", "check_against_measurements": {"summary": "Against 19 measured junctions on (001), the barrier for holes missed by 0.10 eV on average, which passed narrowly. Most were measured by only one laboratory each, 17 have pure silicon as one side, and only three differ in tin, by up to 10%. The four barriers for electrons all join silicon to alloys with at most 35% germanium, so those in germanium-rich or tin alloys are unchecked, as are junctions of germanium with its tin alloys, the (110) face and the gaps.", "properties": {"barrier for holes": {"bar": "met", "least_change_taken_as_resolved": "0.2 eV"}, "barrier for electrons": {"bar": "missed, with only four measured junctions against the six needed, though those were 0.05 eV off on average", "least_change_taken_as_resolved": "0.2 eV"}}}, "limits": "The atoms are at rest and the interfaces abrupt. Each layer is taken as coherent and uniform, whether or not it could be grown so. This method's gaps are mostly too small, by up to about 0.3 eV in cubic III–V compounds, 0.5 in cubic II–VI ones and 0.9 in ZnO, so it can close a narrow gap that is really open. The random cells' standard errors are only from the scatter between them, and their edges aren't known to have converged with their size. A widely spread valley's centre is only a rough stand-in for a band edge, since real states lie below it. It depends a little on how the two programs' energies are matched, and on how far up its levels are counted. Alloys of very unlike anions can have partly localised states above their valence edge. The check against measurements was made without the larger cells, so it doesn't test that step.", "definition": "A barrier is the step in energy that a carrier meets in passing from the first layer into the second, as the mean of the superlattice's two interfaces. For electrons it is the second layer's conduction edge less the first's, and for holes the first layer's valence edge less the second's.", "barriers_eV": {"HSE06": {"electrons": 0.073, "holes": -0.169}, "HSE06 with spin–orbit coupling": {"electrons": 0.073, "holes": -0.157}}, "alignment_as_calculated": "of type II, with electrons in the first layer and holes in the second, whose edges lie 0.58 eV apart, though its smaller barrier is near enough to zero for the method's error to change the type", "first_layer": {"material": "Si0.875Sn0.125", "cell": "one special quasirandom structure of 32 atoms, and 4 random cells of 256 for its edges", "unstrained_a_by_Vegards_law_A": 5.569, "mean_strain_in_plane_percent": 1.45, "strain_along_growth_axis_percent": -1.25, "mean_tensile_stress_in_plane_GPa": 2.4, "mean_bond_lengths_A": {"Si–Si": 2.387, "Si–Sn": 2.549, "Sn–Sn": 2.704}, "band_gap_eV": {"HSE06": 0.76, "HSE06 with spin–orbit coupling": 0.733}, "standard_errors_of_the_random_cells_mean_eV": {"valence_edge": 0.008, "conduction_edge": 0.003, "gap": 0.007}, "HSE06_valleys_above_conduction_edge_eV": {"Δ": [0.23, 0.23, 0.0], "X": [0.34, 0.34, 0.15], "L": [0.81, 0.81, 0.81, 0.81], "Γ": [1.9]}, "splitting_of_top_two_valence_bands_from_its_parents_under_this_strain_eV": 0.15, "small_cells_own_highest_level_above_the_valence_edge_eV": 0.033, "structure_before_relaxing": {"cell_A": [[7.99, 0.0, 0.0], [0.0, 7.99, 0.0], [0.0, 0.0, 10.988]], "symbols": ["Si", "Si", "Si", "Si", "Si", "Si", "Si", "Si", "Si", "Si", "Si", "Si", "Si", "Si", "Si", "Si", "Si", "Si", "Si", "Sn", "Si", "Sn", "Si", "Sn", "Si", "Si", "Si", "Si", "Si", "Si", "Sn", "Si"], "positions_A": [[0.0, 0.0, 0.687], [1.998, 0.0, 2.06], [1.998, 1.998, 3.434], [0.0, 1.998, 4.807], [0.0, 0.0, 6.181], [1.998, 0.0, 7.554], [1.998, 1.998, 8.928], [0.0, 1.998, 10.301], [0.0, 3.995, 0.687], [1.998, 3.995, 2.06], [1.998, 5.993, 3.434], [0.0, 5.993, 4.807], [0.0, 3.995, 6.181], [1.998, 3.995, 7.554], [1.998, 5.993, 8.928], [0.0, 5.993, 10.301], [3.995, 0.0, 0.687], [5.993, 0.0, 2.06], [5.993, 1.998, 3.434], [3.995, 1.998, 4.807], [3.995, 0.0, 6.181], [5.993, 0.0, 7.554], [5.993, 1.998, 8.928], [3.995, 1.998, 10.301], [3.995, 3.995, 0.687], [5.993, 3.995, 2.06], [5.993, 5.993, 3.434], [3.995, 5.993, 4.807], [3.995, 3.995, 6.181], [5.993, 3.995, 7.554], [5.993, 5.993, 8.928], [3.995, 5.993, 10.301]]}, "structure_after_relaxing": {"cell_A": [[7.99, 0.0, 0.0], [0.0, 7.99, 0.0], [0.0, 0.0, 10.999]], "symbols": ["Si", "Si", "Si", "Si", "Si", "Si", "Si", "Si", "Si", "Si", "Si", "Si", "Si", "Si", "Si", "Si", "Si", "Si", "Si", "Sn", "Si", "Sn", "Si", "Sn", "Si", "Si", "Si", "Si", "Si", "Si", "Sn", "Si"], "positions_A": [[0.022, -0.0, 0.688], [1.962, -0.016, 2.089], [1.883, 2.011, 3.317], [0.04, 2.011, 4.75], [0.131, -0.009, 6.032], [1.947, -0.039, 7.556], [1.886, 1.997, 8.835], [0.029, 2.025, 10.323], [0.043, 4.007, 0.712], [1.963, 4.008, 2.09], [1.976, 5.968, 3.437], [0.022, 5.975, 4.778], [0.025, 4.002, 6.128], [1.963, 4.027, 7.563], [1.967, 5.988, 8.972], [0.131, 5.984, 10.435], [3.975, -0.088, 0.812], [6.03, -0.037, 2.063], [6.11, 1.994, 3.343], [3.962, 2.007, 4.761], [3.849, -0.114, 6.164], [6.025, 0.069, 7.463], [6.119, 2.125, 8.925], [3.981, 2.018, 10.327], [3.96, 4.089, 0.838], [6.032, 4.03, 2.067], [6.016, 5.992, 3.465], [3.972, 5.964, 4.793], [3.98, 4.085, 6.258], [6.036, 3.941, 7.464], [5.998, 5.89, 9.078], [3.849, 5.981, 10.45]]}}, "second_layer": {"material": "Si0.5625Ge0.4375", "cell": "one special quasirandom structure of 32 atoms, and 4 random cells of 256 for its edges", "unstrained_a_by_Vegards_law_A": 5.527, "mean_strain_in_plane_percent": 2.23, "strain_along_growth_axis_percent": -1.86, "mean_tensile_stress_in_plane_GPa": 3.7, "mean_bond_lengths_A": {"Ge–Ge": 2.46, "Si–Ge": 2.42, "Si–Si": 2.38}, "band_gap_eV": {"HSE06": 0.664, "HSE06 with spin–orbit coupling": 0.649}, "standard_errors_of_the_random_cells_mean_eV": {"valence_edge": 0.001, "conduction_edge": 0.001, "gap": 0.001}, "HSE06_valleys_above_conduction_edge_eV": {"Δ": [0.36, 0.36, 0.0], "X": [0.48, 0.48, 0.2], "L": [0.55, 0.55, 0.55, 0.55], "Γ": [1.51]}, "splitting_of_top_two_valence_bands_from_its_parents_under_this_strain_eV": 0.25, "small_cells_own_highest_level_above_the_valence_edge_eV": -0.016, "structure_before_relaxing": {"cell_A": [[7.99, 0.0, 0.0], [0.0, 7.99, 0.0], [0.0, 0.0, 10.828]], "symbols": ["Si", "Si", "Ge", "Si", "Si", "Si", "Ge", "Si", "Ge", "Si", "Si", "Si", "Ge", "Ge", "Si", "Ge", "Si", "Si", "Si", "Si", "Si", "Ge", "Si", "Ge", "Ge", "Ge", "Si", "Ge", "Ge", "Ge", "Si", "Ge"], "positions_A": [[0.0, 0.0, 0.677], [1.998, 0.0, 2.03], [1.998, 1.998, 3.384], [0.0, 1.998, 4.737], [0.0, 0.0, 6.091], [1.998, 0.0, 7.444], [1.998, 1.998, 8.797], [0.0, 1.998, 10.151], [0.0, 3.995, 0.677], [1.998, 3.995, 2.03], [1.998, 5.993, 3.384], [0.0, 5.993, 4.737], [0.0, 3.995, 6.091], [1.998, 3.995, 7.444], [1.998, 5.993, 8.797], [0.0, 5.993, 10.151], [3.995, 0.0, 0.677], [5.993, 0.0, 2.03], [5.993, 1.998, 3.384], [3.995, 1.998, 4.737], [3.995, 0.0, 6.091], [5.993, 0.0, 7.444], [5.993, 1.998, 8.797], [3.995, 1.998, 10.151], [3.995, 3.995, 0.677], [5.993, 3.995, 2.03], [5.993, 5.993, 3.384], [3.995, 5.993, 4.737], [3.995, 3.995, 6.091], [5.993, 3.995, 7.444], [5.993, 5.993, 8.797], [3.995, 5.993, 10.151]]}, "structure_after_relaxing": {"cell_A": [[7.99, 0.0, 0.0], [0.0, 7.99, 0.0], [0.0, 0.0, 10.849]], "symbols": ["Si", "Si", "Ge", "Si", "Si", "Si", "Ge", "Si", "Ge", "Si", "Si", "Si", "Ge", "Ge", "Si", "Ge", "Si", "Si", "Si", "Si", "Si", "Ge", "Si", "Ge", "Ge", "Ge", "Si", "Ge", "Ge", "Ge", "Si", "Ge"], "positions_A": [[-0.007, 0.021, 0.703], [1.99, -0.018, 2.013], [1.998, 1.982, 3.39], [-0.017, 1.96, 4.741], [0.022, -0.006, 6.075], [1.991, -0.017, 7.414], [1.967, 1.953, 8.815], [-0.018, 1.96, 10.189], [0.023, 3.972, 0.678], [1.989, 4.013, 2.064], [1.968, 6.008, 3.361], [0.002, 6.031, 4.712], [-0.009, 4.003, 6.048], [1.989, 4.015, 7.467], [1.997, 6.037, 8.786], [0.003, 6.031, 10.158], [4.001, -0.007, 0.729], [5.999, 0.002, 2.041], [5.993, 1.951, 3.419], [4.013, 1.959, 4.743], [3.974, 0.021, 6.102], [6.001, 0.003, 7.442], [6.022, 1.981, 8.843], [4.015, 1.961, 10.191], [3.973, 4.005, 0.707], [6.002, 3.992, 2.097], [6.021, 6.037, 3.391], [3.992, 6.03, 4.714], [4.004, 3.971, 6.078], [6.002, 3.991, 7.499], [5.993, 6.008, 8.814], [3.992, 6.033, 10.158]]}}, "superlattice_before_relaxing": {"cell_A": [[7.99, 0.0, 0.0], [0.0, 7.99, 0.0], [0.0, 0.0, 32.771]], "symbols": ["Si", "Si", "Si", "Si", "Si", "Si", "Si", "Si", "Si", "Si", "Si", "Si", "Si", "Si", "Si", "Si", "Si", "Si", "Si", "Sn", "Si", "Sn", "Si", "Sn", "Si", "Si", "Si", "Si", "Si", "Si", "Sn", "Si", "Si", "Si", "Si", "Si", "Si", "Si", "Si", "Si", "Si", "Si", "Si", "Sn", "Si", "Si", "Si", "Si", "Si", "Si", "Ge", "Si", "Si", "Si", "Ge", "Si", "Ge", "Si", "Si", "Si", "Ge", "Ge", "Si", "Ge", "Si", "Si", "Si", "Si", "Si", "Ge", "Si", "Ge", "Ge", "Ge", "Si", "Ge", "Ge", "Ge", "Si", "Ge", "Si", "Si", "Ge", "Si", "Ge", "Si", "Si", "Si", "Si", "Si", "Si", "Si", "Ge", "Ge", "Si", "Ge"], "positions_A": [[0.022, 7.99, 0.688], [1.962, 7.974, 2.089], [1.883, 2.011, 3.317], [0.04, 2.011, 4.75], [0.131, 7.981, 6.032], [1.947, 7.951, 7.556], [1.886, 1.997, 8.835], [0.029, 2.025, 10.323], [0.043, 4.007, 0.712], [1.963, 4.008, 2.09], [1.976, 5.968, 3.437], [0.022, 5.975, 4.778], [0.025, 4.002, 6.128], [1.963, 4.027, 7.563], [1.967, 5.988, 8.972], [0.131, 5.984, 10.435], [3.975, 7.902, 0.812], [6.03, 7.953, 2.063], [6.11, 1.994, 3.343], [3.962, 2.007, 4.761], [3.849, 7.876, 6.164], [6.025, 0.069, 7.463], [6.119, 2.125, 8.925], [3.981, 2.018, 10.327], [3.96, 4.089, 0.838], [6.032, 4.03, 2.067], [6.016, 5.992, 3.465], [3.972, 5.964, 4.793], [3.98, 4.085, 6.258], [6.036, 3.941, 7.464], [5.998, 5.89, 9.078], [3.849, 5.981, 10.45], [0.022, 7.99, 11.687], [1.962, 7.974, 13.087], [1.883, 2.011, 14.315], [0.04, 2.011, 15.749], [0.043, 4.007, 11.711], [1.963, 4.008, 13.088], [1.976, 5.968, 14.436], [0.022, 5.975, 15.777], [3.975, 7.902, 11.811], [6.03, 7.953, 13.062], [6.11, 1.994, 14.342], [3.962, 2.007, 15.76], [3.96, 4.089, 11.837], [6.032, 4.03, 13.066], [6.016, 5.992, 14.463], [3.972, 5.964, 15.792], [7.983, 0.021, 17.201], [1.99, 7.973, 18.511], [1.998, 1.982, 19.888], [7.973, 1.96, 21.239], [0.022, 7.984, 22.573], [1.991, 7.973, 23.912], [1.967, 1.953, 25.313], [7.972, 1.96, 26.687], [0.023, 3.972, 17.176], [1.989, 4.013, 18.562], [1.968, 6.008, 19.859], [0.002, 6.031, 21.21], [7.981, 4.003, 22.546], [1.989, 4.015, 23.965], [1.997, 6.037, 25.284], [0.003, 6.031, 26.656], [4.001, 7.983, 17.227], [5.999, 0.002, 18.539], [5.993, 1.951, 19.917], [4.013, 1.959, 21.241], [3.974, 0.021, 22.6], [6.001, 0.003, 23.94], [6.022, 1.981, 25.341], [4.015, 1.961, 26.689], [3.973, 4.005, 17.205], [6.002, 3.992, 18.595], [6.021, 6.037, 19.888], [3.992, 6.03, 21.211], [4.004, 3.971, 22.576], [6.002, 3.991, 23.997], [5.993, 6.008, 25.312], [3.992, 6.033, 26.656], [7.983, 0.021, 28.05], [1.99, 7.973, 29.359], [1.998, 1.982, 30.737], [7.973, 1.96, 32.088], [0.023, 3.972, 28.025], [1.989, 4.013, 29.411], [1.968, 6.008, 30.708], [0.002, 6.031, 32.059], [4.001, 7.983, 28.076], [5.999, 0.002, 29.387], [5.993, 1.951, 30.766], [4.013, 1.959, 32.09], [3.973, 4.005, 28.054], [6.002, 3.992, 29.444], [6.021, 6.037, 30.737], [3.992, 6.03, 32.06]]}, "superlattice_after_relaxing": {"cell_A": [[7.99, 0.0, 0.0], [0.0, 7.99, 0.0], [0.0, 0.0, 32.771]], "symbols": ["Si", "Si", "Si", "Si", "Si", "Si", "Si", "Si", "Si", "Si", "Si", "Si", "Si", "Si", "Si", "Si", "Si", "Si", "Si", "Sn", "Si", "Sn", "Si", "Sn", "Si", "Si", "Si", "Si", "Si", "Si", "Sn", "Si", "Si", "Si", "Si", "Si", "Si", "Si", "Si", "Si", "Si", "Si", "Si", "Sn", "Si", "Si", "Si", "Si", "Si", "Si", "Ge", "Si", "Si", "Si", "Ge", "Si", "Ge", "Si", "Si", "Si", "Ge", "Ge", "Si", "Ge", "Si", "Si", "Si", "Si", "Si", "Ge", "Si", "Ge", "Ge", "Ge", "Si", "Ge", "Ge", "Ge", "Si", "Ge", "Si", "Si", "Ge", "Si", "Ge", "Si", "Si", "Si", "Si", "Si", "Si", "Si", "Ge", "Ge", "Si", "Ge"], "positions_A": [[-0.003, 7.949, 0.696], [1.978, 7.961, 2.033], [1.875, 2.023, 3.237], [0.059, 2.014, 4.72], [0.142, 7.972, 5.99], [1.947, 7.948, 7.531], [1.884, 2.0, 8.808], [0.034, 2.034, 10.304], [-0.019, 4.027, 0.659], [1.977, 4.013, 1.964], [2.007, 5.952, 3.37], [0.031, 5.966, 4.711], [0.033, 4.007, 6.093], [1.962, 4.03, 7.539], [1.968, 5.987, 8.952], [0.139, 5.982, 10.424], [4.003, 8.006, 0.754], [6.018, 7.965, 2.064], [6.12, 1.993, 3.343], [3.945, 2.012, 4.718], [3.843, 7.88, 6.132], [6.029, 0.068, 7.432], [6.121, 2.13, 8.902], [3.976, 2.028, 10.31], [4.017, 3.972, 0.717], [6.018, 4.009, 2.052], [5.989, 5.985, 3.433], [3.967, 5.956, 4.774], [3.976, 4.079, 6.234], [6.039, 3.942, 7.435], [5.997, 5.887, 9.064], [3.841, 5.976, 10.441], [0.025, 7.999, 11.661], [1.956, 7.991, 13.073], [1.883, 1.981, 14.378], [-0.017, 1.965, 15.758], [0.057, 4.008, 11.717], [1.956, 4.009, 13.15], [1.965, 6.023, 14.461], [-0.01, 6.029, 15.796], [3.968, 7.907, 11.788], [6.03, 7.96, 13.023], [6.103, 1.995, 14.303], [4.009, 1.97, 15.784], [3.941, 4.091, 11.848], [6.032, 4.038, 13.047], [6.024, 6.008, 14.429], [4.002, 6.032, 15.76], [7.974, 0.004, 17.141], [1.974, 7.946, 18.49], [2.0, 1.981, 19.854], [7.975, 1.958, 21.224], [0.023, 7.994, 22.589], [1.993, 7.976, 23.929], [1.97, 1.948, 25.343], [7.975, 1.955, 26.725], [0.012, 3.992, 17.124], [1.972, 4.037, 18.544], [1.94, 6.008, 19.874], [0.003, 6.031, 21.25], [7.983, 3.99, 22.564], [1.993, 4.009, 23.985], [1.998, 6.039, 25.306], [0.006, 6.033, 26.692], [4.007, 7.865, 17.241], [6.013, -0.021, 18.53], [5.99, 1.949, 19.895], [4.011, 1.957, 21.23], [3.973, 0.022, 22.604], [5.999, 0.007, 23.959], [6.021, 1.977, 25.375], [4.014, 1.956, 26.725], [3.978, 4.126, 17.222], [6.015, 4.013, 18.592], [6.046, 6.038, 19.91], [3.99, 6.03, 21.208], [4.005, 3.968, 22.581], [6.001, 3.985, 24.02], [5.994, 6.01, 25.339], [3.991, 6.035, 26.693], [7.986, 0.02, 28.102], [1.994, 7.974, 29.425], [1.999, 1.986, 30.816], [7.962, 1.981, 32.172], [0.027, 3.97, 28.066], [1.993, 4.007, 29.463], [1.977, 5.999, 30.766], [-0.005, 6.002, 32.093], [4.0, 7.985, 28.125], [5.997, 0.003, 29.442], [5.995, 1.957, 30.824], [4.027, 1.981, 32.173], [3.97, 4.0, 28.089], [5.998, 3.987, 29.48], [6.015, 6.027, 30.778], [4.002, 6.003, 32.137]]}, "run_times": ["r²SCAN+rVV10 relaxation of the 32-atom cell in our DFT code, 2 runs (32 atoms): 12 to 40 s each on 16 vCPUs (Intel Xeon).", "HSE06 levels of the 32-atom cell in our DFT code, 2 runs (32 atoms): 17 to 20 s each on 16 vCPUs (AMD EPYC, Intel Xeon).", "r²SCAN+rVV10 relaxation of a random cell of 256 atoms in our DFT code, 8 runs (256 atoms): 85 to 137 s each on 32 vCPUs (AMD EPYC, Intel Xeon).", "HSE06 levels of a random cell of 256 atoms in our DFT code, 3 runs (256 atoms): 14 to 17 s each on one H200.", "HSE06 levels of a random cell of 256 atoms in our DFT code, 5 runs (256 atoms): 18 to 19 s each on one H100."]}